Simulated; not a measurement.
{"formula": "Ga2Te2S", "space_group": "Imm2", "property": "effective masses", "method": {"name": "r²SCAN+rVV10 without spin–orbit coupling or phonons, as the bare bands' conductivity masses, averaged over each edge's carriers at 300 K", "program": "The DFT code and BoltzTraP2 26.3.1", "known_error": "In our tests against HSE06 with spin–orbit coupling, r²SCAN's mean masses were 8% off for the electrons of 12 semiconductors and 13% off for the holes of nine, which were mostly too light."}, "notes": ["A carrier's mass is the harmonic mean over directions.", "The distance to the next band is the least at one k-point, among the states within 0.1 eV of the edge.", "Spin–orbit coupling on its heavy atoms can change the masses markedly.", "Coordinates of k are in the reciprocal axes of the conventional cell.", "The remaining notes are on the crystal's structure and ground state.", "The gap in r²SCAN+rVV10 is typically 20 to 30% too narrow, by our tests.", "With spin–orbit coupling a gap in r²SCAN+rVV10 is usually too narrow, so it needn't be nearer the real one than the gap without."], "structure": {"cell": {"a": 4.109, "b": 11.98, "c": 5.752}, "sites": [["Ga", "4d", 0, 0.1501, 0], ["Te", "4d", 0, 0.3463, 0.2066], ["S", "2a", 0, 0, 0.2287]], "relaxed_in": "r²SCAN+rVV10", "starting_structure": "a calculated one, made by putting other elements into a structure from the Materials Project or the Crystallography Open Database and relaxing it with the learned potential PET-OMat"}, "values": {"electron_mass_mₑ": 0.33, "electron_masses_by_direction_mₑ": {"along b": 0.21, "along a": 0.31, "along c": 0.94}, "electron_density_of_states_mass_mₑ": 0.6, "effective_density_of_conduction_states_at_300_K_per_cm3": 1.2e+19, "conduction_bottom_at": "near k = (0, 1, 0.28)", "distance_to_the_next_conduction_band_eV": 0.25, "hole_mass_mₑ": 0.61, "hole_masses_by_direction_mₑ": {"along a": 0.29, "along c": 0.84, "along b": 3.4}, "hole_density_of_states_mass_mₑ": 1.1, "effective_density_of_valence_states_at_300_K_per_cm3": 2.7e+19, "valence_top_at": "Γ", "distance_to_the_next_valence_band_eV": 0.06}, "ground_state": {"method": "r²SCAN+rVV10", "program": "dft", "energy_above_hull_meV_per_atom": 35, "magnetic_order": "none"}, "run_times": {"this_property": ["r²SCAN+rVV10 single point with band energies, 2 runs (5 atoms, 64 k-points): 9 s (bands at 66 k-points) and 13 s (bands at 125 k-points) on 4 vCPUs (AMD EPYC).", "r²SCAN+rVV10 single point with band energies, 4 runs (5 atoms, 64 k-points): from 9 s (bands at 320 k-points) to 15 s (bands at 252 k-points) on 16 vCPUs (AMD EPYC), summing to 50 s.", "BoltzTraP2, band interpolation and Boltzmann transport (5 atoms, 5 bands, 690 irreducible k-points): 24 s on 4 vCPUs (AMD EPYC).", "Together these used 16 vCPU-minutes."]}}